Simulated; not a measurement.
{"material": "amorphous InGaZnO₄", "defect": "Ba in place of In", "method": "These results are calculated by density functional theory, in the hybrid HSE06 unless a key names another functional. The film is modelled by 6 periodic cells, with no surface, which were chosen from 8 for a low energy and a wide gap. First the learned potential PET-MAD-S 1.6 quenched them from the melt at about 60 K/ps, with springs to keep hot anions from pairing. r²SCAN then aged each by keeping whichever of over 100 local disturbances lowered it, and r²SCAN+rVV10 relaxed it to zero stress. Plain r²SCAN then relaxed its atoms once more. Each site is a random In atom of a cell. The film only relaxes about the defect, and isn't melted or annealed with it, so an impurity that was there during growth may be bonded otherwise. Our plane-wave PAW DFT code relaxed each charge at fixed volume and spin, first in r²SCAN (500 eV) from distorted starts and from the neighbouring charges' structures, and then in HSE06 (450 eV) from the best of those, at the k-point (¼, ¼, ¼), with Γ too for the band edges. Spin–orbit coupling and zero-point motion are left out. Charged cells have Kumagai and Oba's correction, and vertical levels that of Gake et al., both in our own code, with the film's dielectric constants from perturbation theory in r²SCAN, at Γ in one to three of its cells.", "known_error": "In our tests, mostly on vacancies, H and main-group guests in oxides and nitrides, a site's thermodynamic level in HSE06 moved by 0.05 eV in VASP at the same structures (root mean square), by 0.2 in a cell four times as large, and by 0.2 with 60% more starts, which moved a mean of six sites by 0.1. Most hardly moved, and a few by 1 eV or more. Those starts moved HSE06's vertical levels by 0.4 eV, and formation energies in both HSE06 and r²SCAN by 0.2, apart from two sites in Si₃N₄. Where we compared them, HSE06's gaps of such cells lay from about 1.5 eV under measured ones (SiO₂ and AlN) to about 1 over (Nb₂O₅), so whether a level near an edge is in a real film's gap isn't settled.", "check_against_measurements": "In HSE06, eleven vertical levels in amorphous oxides were 0.9 eV from measured absorption, photoemission and detrapping energies (root mean square), which misses our bar of 0.6, though an absorption also has the attraction that these leave out. The error in a change was 1.2 eV, against 2.1 for predicting none. HSE06's thermodynamic levels in two silicate glasses failed against redox potentials in melts: under 80% of pairs were in order, and changes were worse than predicting none. A melt compensates each charge and these cells don't, and the errors follow the defect's charge, by about 1 eV for each unit.", "definitions": "A level is the Fermi level at which two relaxed charges are equal in energy, whatever barrier lies between them. A vertical level keeps the atoms of its first charge, and has no attraction between electron and hole. Each method's edges are its own highest filled and lowest empty levels of the same cell with nothing added. They can be tail states, and they and the film's own traps can lie on the miscoordinated atoms that a fast quench leaves. U is the level at which a charge gains an electron less that at which it loses one. It is given only at sites where every carrier is on or beside the defect, and the spin on the Ba changes in both steps with no bond between anions made or broken, so its mean needn't be the difference of the mean levels. A carrier counts as spread if under about half of it lies in a sphere of 15 atoms' volume. So small a cell can't hold a shallow, hydrogen-like state. A state with no unpaired electron is spin-restricted. Each method has its own state of each charge, which is the lowest that it found, except that one with a spread carrier has to be 0.7 eV lower to count, and one with a carrier trapped elsewhere 0.5 eV. Charges that weren't tried can be lower, as the film itself can trap further carriers. A bond is any contact within 0.45 Å of the covalent radii's sum that no third atom bridges at over 80°. Formation energies have the Fermi level at the method's own valence edge, and exchange atoms with bcc Ba and tetragonal In. They leave out what the glass itself gained, where undoing the defect shows a gain. If the Ba held all the change, its formal valence would be the charge plus 3. An atom's spin or share is that in its Voronoi cell.", "charges_tried": ["0", "−1"], "site": "5 of 6", "place_angstrom": [8.05, 1.34, 9.71], "bonds_of_the_In_that_was_there_in_r2scan": "O at 2.08, O at 2.09, O at 2.13, O at 2.15, O at 2.18 Å", "the_host_cells_atoms_by_number_of_bonds_in_r2scan": {"Ga": {"4": 8, "5": 6, "6": 1}, "In": {"5": 9, "6": 6}, "O": {"3": 26, "4": 33, "5": 1}, "Zn": {"4": 9, "5": 6}}, "structure_before_relaxing_made_from_the_r2scan_host": {"lattice_angstrom": [[10.6, -0.059, 0.395], [-0.066, 11.175, 0.141], [0.393, 0.138, 10.858]], "positions_angstrom": {"Ga1": [1.38, 1.58, 4.5], "Ga2": [7.53, 7.0, 7.79], "Ga3": [9.62, 3.79, 11.62], "Ga4": [6.83, 8.03, 1.94], "Ga5": [9.24, 5.79, 5.77], "Ga6": [1.79, 3.6, 10.09], "Ga7": [7.7, 9.01, 9.91], "Ga8": [8.9, 9.95, 2.84], "Ga9": [10.63, 9.94, 10.48], "Ga10": [6.16, 10.02, 4.34], "Ga11": [10.18, 0.3, 7.82], "Ga12": [4.55, 5.73, 8.02], "Ga13": [0.6, 0.94, 1.08], "Ga14": [3.79, 7.86, 2.95], "Ga15": [2.96, 10.73, 3.1], "In16": [4.74, 8.88, 8.29], "In17": [4.04, 1.18, 6.01], "In18": [5.61, 6.95, 5.17], "In19": [6.97, 5.19, 2.85], "In20": [2.23, 6.42, 6.03], "In21": [6.56, 4.03, 5.97], "In22": [4.73, 2.64, 8.94], "In23": [10.04, 5.07, 8.82], "In24": [2.7, 0.05, 8.93], "In25": [8.59, 1.82, 3.44], "In26": [10.65, 8.45, 7.77], "In27": [0.81, 7.82, 3.64], "In28": [9.82, 7.12, 0.9], "In29": [0.23, 4.5, 3.02], "O30": [0.6, 2.84, 11.37], "O31": [8.21, 6.08, 9.19], "O32": [2.21, 4.14, 2.46], "O33": [0.51, 6.43, 2.05], "O34": [2.48, 11.25, 4.87], "O35": [0.88, 3.6, 8.49], "O36": [1.32, 8.24, 10.39], "O37": [10.33, 5.34, 10.89], "O38": [8.12, 6.76, 2.06], "O39": [5.58, 7.15, 3.04], "O40": [2.74, 2.77, 5.14], "O41": [0.54, 1.57, 6.31], "O42": [2.83, 6.67, 3.99], "O43": [5.39, 4.55, 9.18], "O44": [3.86, 10.44, 7.25], "O45": [8.47, 1.33, 7.61], "O46": [1.84, 1.09, 2.49], "O47": [6.68, 8.7, 5.5], "O48": [3.15, 2.37, 10.46], "O49": [8.86, 3.96, 2.55], "O50": [7.97, 11.05, 4.67], "O51": [1.2, -0.35, -0.07], "O52": [6.78, 8.56, 8.34], "O53": [3.13, 1.77, 7.86], "O54": [9.65, 8.81, 4.06], "O55": [5.58, 0.54, 4.77], "O56": [8.51, 3.34, 10.25], "O57": [6.19, 5.92, 7.02], "O58": [2.16, 9.14, 2.52], "O59": [5.65, 2.38, 6.96], "O60": [4.06, 10.01, 10.06], "O61": [4.07, 7.58, 6.56], "O62": [4.29, 9.35, 4.07], "O63": [10.51, 2.56, 4.36], "O64": [3.48, 7.29, 1.2], "O65": [7.12, 10.67, 10.28], "O66": [7.86, 2.65, 5.19], "O67": [10.95, 5.73, 5.14], "O68": [5.98, 4.92, 0.96], "O69": [9.68, 0.44, 2.34], "O70": [9.35, 9.18, 1.2], "O71": [4.34, 11.2, 1.99], "O72": [1.4, 8.38, 5.66], "O73": [4.21, 7.08, 9.25], "O74": [0.95, 6.62, 7.83], "O75": [9.0, 7.33, 6.73], "O76": [7.11, 1.85, 1.99], "O77": [5.32, 4.84, 4.45], "O78": [6.61, 8.07, 11.09], "O79": [1.01, 10.21, 8.31], "O80": [9.51, 10.02, 7.08], "O81": [9.87, 11.61, 9.85], "O82": [7.02, 9.69, 2.68], "O83": [9.47, 8.56, 9.65], "O84": [2.6, 5.19, 10.42], "O85": [4.55, 2.83, 2.53], "O86": [6.02, 1.85, 10.33], "O87": [9.13, 4.42, 7.02], "O88": [7.72, 5.6, 4.8], "O89": [3.25, 4.88, 7.04], "Zn90": [2.38, 8.95, 0.52], "Zn91": [7.26, 0.97, 6.08], "Zn92": [7.14, 4.77, 10.0], "Zn93": [3.66, 4.05, 3.83], "Zn94": [3.07, 9.4, 5.75], "Zn95": [8.57, 9.28, 5.63], "Zn96": [1.99, 3.18, 6.99], "Zn97": [5.28, 6.62, 10.97], "Zn98": [5.12, -0.26, 0.12], "Zn99": [5.55, 1.21, 2.92], "Zn100": [2.28, 5.76, 1.36], "Zn101": [5.82, 2.95, 1.01], "Zn102": [2.97, 2.49, 1.53], "Zn103": [9.54, 2.65, 6.36], "Zn104": [2.14, 6.77, 9.43], "Ba105": [8.05, 1.34, 9.71]}}, "gap_in_hse06_ev": 2.5, "gap_in_r2scan_ev": 1.34, "levels": [{"charges": "0/−1", "above_valence_edge_in_hse06_ev": 0.71, "below_conduction_edge_in_hse06_ev": 1.8, "above_valence_edge_in_r2scan_ev": -0.01, "notes_on_hse06": ["Here the spin changes on the atoms beside the Ba, and hardly on the Ba itself."]}], "vertical_levels": [{"from_charge": "0", "to_charge": "−1", "above_valence_edge_in_hse06_ev": 2.25, "below_conduction_edge_in_hse06_ev": 0.25}], "states_in_hse06": [{"charge": "0", "unpaired_electrons": 1, "carriers": "on or beside the defect", "lowest_of_the_charges_tried_at_fermi_levels": "below 0.71 eV", "formation_energy_in_r2scan_ev": -0.14, "bonds_of_the_added_Ba": "O at 2.51, O at 2.55, O at 2.65, O at 2.66, O at 2.81, O at 2.85, O at 3.04 Å", "atoms_with_most_spin": [{"atom": "O65", "spin": 0.76, "from_the_added_atom_angstrom": 2.5, "bonds": "Ga at 1.90, Zn at 2.00, Ba at 2.55 Å"}, {"atom": "O78", "spin": 0.19, "from_the_added_atom_angstrom": 4.7, "bonds": "Ga at 1.82, Ga at 1.84, Zn at 2.03 Å"}], "other_minima": [{"uncorrected_energy_over_this_in_hse06_ev": -0.4, "unpaired_electrons": 1, "carriers": "some trapped elsewhere in the film"}, {"uncorrected_energy_over_this_in_hse06_ev": -0.1, "unpaired_electrons": 1, "carriers": "some trapped elsewhere in the film"}], "unpaired_electrons_tried_in_either_method": [1], "starts": {"HSE06": 3, "r²SCAN": 10}, "largest_force_ev_per_angstrom": 0.035, "relaxed_positions_of_atoms_that_moved_over_0.15_angstrom": {"Ga2": [7.49, 7.08, 7.66], "Ga3": [9.67, 3.98, 11.66], "Ga7": [7.74, 8.72, 9.85], "Ga9": [10.87, 9.64, 10.4], "Ga11": [10.15, 0.36, 7.53], "In24": [2.46, 0.05, 8.84], "In28": [9.81, 7.12, 1.19], "O31": [8.16, 6.33, 9.19], "O33": [0.51, 6.38, 2.21], "O36": [1.27, 8.12, 10.69], "O37": [10.39, 5.5, 10.94], "O41": [0.58, 1.72, 6.24], "O45": [8.51, 1.21, 7.52], "O54": [9.69, 8.79, 3.87], "O56": [8.59, 3.65, 10.23], "O65": [6.93, 10.27, 10.57], "O69": [9.57, 0.46, 2.09], "O70": [9.2, 9.17, 1.03], "O79": [1.61, 9.36, 8.49], "O80": [9.96, 10.04, 6.7], "O81": [10.71, 11.41, 9.4], "O83": [9.48, 8.8, 9.38], "Zn95": [8.67, 9.29, 5.5], "Zn98": [4.89, -0.13, 0.08], "Ba105": [8.52, 1.14, 10.32]}}, {"charge": "−1", "unpaired_electrons": 0, "lowest_of_the_charges_tried_at_fermi_levels": "above 0.71 eV", "formation_energy_in_r2scan_ev": -0.15, "correction_included_in_hse06_ev": -0.03, "bonds_of_the_added_Ba": "O at 2.52, O at 2.55, O at 2.65, O at 2.66, O at 2.84, O at 2.89, O at 3.11 Å", "other_minima": [{"uncorrected_energy_over_this_in_hse06_ev": 0.09, "unpaired_electrons": 0}], "unpaired_electrons_tried_in_either_method": [0], "starts": {"HSE06": 3, "r²SCAN": 8}, "largest_force_ev_per_angstrom": 0.01, "relaxed_positions_of_atoms_that_moved_over_0.15_angstrom": {"Ga3": [9.64, 3.94, 11.65], "Ga6": [1.78, 3.76, 10.13], "Ga8": [8.83, 9.98, 2.7], "Ga9": [10.79, 9.68, 10.39], "Ga11": [10.15, 0.35, 7.52], "Ga12": [4.55, 5.98, 7.92], "In16": [4.95, 9.29, 8.72], "In18": [5.76, 6.93, 5.15], "In22": [4.68, 2.82, 8.96], "In24": [2.37, 0.13, 8.92], "In26": [10.76, 8.43, 7.66], "In28": [9.77, 7.1, 1.14], "O33": [0.47, 6.4, 2.2], "O36": [1.21, 8.17, 10.69], "O37": [10.42, 5.45, 10.96], "O41": [0.6, 1.72, 6.25], "O43": [5.32, 4.8, 9.25], "O44": [4.07, 10.41, 7.23], "O45": [8.51, 1.2, 7.43], "O47": [6.81, 8.7, 5.37], "O48": [3.09, 2.51, 10.48], "O50": [8.05, 11.03, 4.46], "O51": [1.11, -0.41, 0.04], "O54": [9.71, 8.82, 3.83], "O56": [8.56, 3.6, 10.24], "O60": [3.83, 10.26, 10.19], "O61": [4.13, 7.34, 6.42], "O65": [6.59, 10.43, 9.95], "O69": [9.52, 0.48, 2.06], "O70": [9.09, 9.19, 0.99], "O72": [1.54, 8.3, 5.62], "O73": [4.16, 7.33, 9.16], "O78": [6.64, 7.9, 11.0], "O79": [1.54, 9.46, 8.51], "O80": [9.98, 10.05, 6.65], "O81": [10.64, 11.48, 9.4], "O83": [9.41, 8.86, 9.34], "O84": [2.6, 5.36, 10.42], "O86": [5.86, 1.93, 10.39], "Zn92": [7.14, 4.92, 10.02], "Zn94": [3.29, 9.21, 5.92], "Zn95": [8.69, 9.27, 5.48], "Zn97": [5.12, 6.55, 10.85], "Zn98": [4.92, -0.03, 0.12], "Zn104": [2.11, 6.98, 9.39], "Ba105": [8.38, 1.09, 10.26]}}]}